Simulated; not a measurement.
{"formula": "TiO2", "space_group": "I4_1/amd", "property": "point defect", "of": {"defect": "Br on O's site"}, "method": {"name": "HSE06 supercell at one k-point, with the atoms relaxed from where r²SCAN left them after a search in PBEsol, and corrected for its size, with r²SCAN's changes of energy in a larger supercell of 144 atoms", "program": "VASP 6.6.1, with our DFT code for the band gap and the permittivities, and pydefect 0.10.1 for the correction", "known_error": "This sort of defect wasn't checked systematically, but donors' levels deeper than 0.1 eV were 0.3 eV from measured ones on average, and anion vacancies' 0.5 eV; those tests had no larger supercell and no relaxation in the hybrid. This method failed a later check on impurities of many sorts, though it would have passed without the cases in Ge. It missed 11 of 52 measured levels, and we allowed at most a fifth. With each missed one put at a band edge, it was off by 17% of the gap on average, and a guess of mid-gap by 24%. That leaves out 54 more, which it hadn't settled or hadn't been run for. Of the 33 in hosts other than Ge it missed 2, and was off by 9%, against that guess's 24%."}, "notes": ["Charges from +1 to −1 were calculated, in a supercell of 72 atoms whose images lie 9.6 Å apart. There, at one mean-value k-point, away from Γ, VASP relaxed eleven defect structures with PBEsol, and then, with r²SCAN, the best at each charge that the defect held. A relaxation stops, often at its first step in the second functional, once it is predicted to gain under 4 meV more in the first or 8 meV in the second, and that gain is counted. One that runs out of steps may have up to 50 meV left. The size correction (after Kumagai and Oba) uses a static permittivity of 27 to 57 by axis.", "Only the nearest neighbours are listed, so longer bonds may be left out.", "A shallow level's depth isn't the hybrid's own, since the model takes its mass and permittivity from the study in r²SCAN. In such a compound of Ti, HSE06's gap may be too wide as well as too narrow, and the levels' depths err with it.", "The remaining notes are on the crystal's structure and ground state.", "The gap in r²SCAN is typically 20 to 30% too narrow, by our tests."], "caution": "Some of these results are doubtful; see the notes after them.", "values": {"host_band_gap_eV": 3.67, "stable_charges": [1, 0], "further_charges_may_be_stable": true, "transition_levels": [{"charges": "+1/0", "above_valence_band_eV": 3.67, "below_conduction_band_eV": 0.0, "kind": "shallow donor"}]}, "structure": {"origin_choice": 2, "cell": {"a": 3.778, "c": 9.583}, "sites": [["Ti", "4a", 0, 0.75, 0.125], ["O", "8e", 0, 0.25, 0.0823]], "relaxed_in": "r²SCAN", "starting_structure": "a measured one from the Crystallography Open Database"}, "ground_state": {"method": "r²SCAN", "program": "our DFT code", "energy_above_hull_meV_per_atom": 0, "magnetic_order": "none"}, "notes_on_the_results": {"notes": ["VASP then relaxed the perfect cell and two of the defect's structures in HSE06, on the same lattice. The perfect cell's atoms moved by up to 0.01 Å, which gained 0.03 eV, and the defect's structures were given the same moves beforehand. The valence-band top is the perfect cell's highest level, moved by r²SCAN's step from its k-point to the true top. The gap of 3.67 eV is HSE06's by our DFT code on r²SCAN's structure, plus the 0.03 eV by which relaxing widened it at the cell's k-point.", "With r²SCAN, VASP also relaxed the states that are stable or nearly so in a larger supercell, of 144 atoms whose images lie 12.2 Å apart, and corrected them likewise. That changed their energies by 0.00 eV at +1. HSE06 wasn't run in that cell, and its energies at those charges are given the same changes.", "As the Fermi level rises through the gap, the defect's charge goes from +1 to 0. (+1/0) is shallow: no deeper state of its electron was found, and a hydrogen-like model with a calculated band mass of 0.63 free-electron masses binds it by under 0.01 eV. No negative state was found to be stable in the gap.", "Counting from the valence-band top, the study from r²SCAN's energies, in HSE06's gap of 3.64 eV on r²SCAN's structure, has (+1/0) shallow, under 0.01 eV from the conduction-band bottom by a hydrogen-like model.", "At a charge of +1, it has 3 Ti at 2.40 to 2.54 Å and 4 O at 2.60 to 2.75 Å, where O had 3 Ti at 1.94 to 1.98 Å and 4 O at 2.45 to 2.80 Å, and lies 0.8 Å off the site.", "In HSE06 some of the charge is in a band at a charge of 0, so that state is left out.", "The defect's own relaxation in HSE06 gained 0.03 eV at +1.", "At a charge of −1 the extra electrons spread widely from each of the search's usual starting structures that settled in PBEsol, whose conduction band lies too low. So four distorted starting structures were relaxed again at a k-point where that band lies 0.21 eV higher. None gave a settled structure with those electrons localised in the gap. A DX centre isn't ruled out.", "These further numbers aren't settled. A state at a charge of 0 isn't counted, since some of the charge is in a band. If it is counted, then by HSE06's own states, at +1 and 0, (+1/0) lies 0.18 eV inside the conduction band. The energy of so spread an electron depends on the cell. At its one k-point, the perfect crystal's lowest empty level lies 0.39 eV above the conduction-band bottom, and the electron gains up to 0.16 eV by exchange with itself.", "The functionals r²SCAN, HSE06 and DD-RSH-CAM agree that this defect can turn positive (a donor level), and that it is stable at a charge of +1 and 0. A level counts here however deep it is, and needn't dope the crystal. Further charges may be stable in each. The one level that can be compared is (+1/0): r²SCAN, HSE06 and DD-RSH-CAM put it 100%, 100% and 88% of the way up their gaps, and differ by 12% of the gap. In r²SCAN and HSE06 it is taken as shallow, with a hydrogen-like model's depth. These results aren't independent: each hybrid starts from r²SCAN's structures and spins and tries no other charge, and r²SCAN takes HSE06's band edges."]}, "run_times": {"this_property": ["Our DFT code, r²SCAN single point (6 atoms, 147 k-points): 3 s on 4 vCPUs (AMD EPYC).", "Our DFT code, HSE06 single point with band energies (6 atoms, 147 k-points, bands at 5 k-points): 23 s on 16 vCPUs (AMD EPYC).", "Our DFT code, r²SCAN single point with band energies (6 atoms, 243 k-points, bands at 4 k-points): 7 s on 4 vCPUs (AMD EPYC).", "Our DFT code, r²SCAN DFPT Γ-point phonons, permittivity and Born charges with their ground state (6 atoms, 200 k-points, further k-points of its own for the field's response): 23 s on 4 vCPUs (Intel Xeon).", "pydefect, finite-size charge corrections, 15 runs: 2 to 4 s each on 4 vCPUs, summing to 35 s.", "Its runs, timed or not, include those on the perfect crystal, and the semilocal search for the defect's structures."]}}